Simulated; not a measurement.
{"formula": "LaRh5As2", "space_group": "Immm", "property": "electric field gradients and quadrupole couplings", "method": {"name": "r²SCAN", "program": "dft", "known_error": "In our tests on 74 crystals, 83 quadrupole couplings of various elements lay typically 10% from the measured ones, and within 25% four times in five, though small ones can be far off."}, "notes": ["The gradients are for atoms at rest. Vzz is the tensor's principal value of largest size. A coupling is the size of eQVzz/h, for the isotope's tabulated quadrupole moment Q (Stone, IAEA, INDC(NDS)-0833, 2021). A site's number counts its element's sites in the structure's order."], "caution": "Some of these results are doubtful; see the notes after them.", "structure": {"cell": {"a": 3.963, "b": 6.961, "c": 9.702}, "sites": [["La", "2a", 0, 0, 0], ["Rh", "2d", 0.5, 0, 0.5], ["Rh", "8l", 0, 0.1962, 0.354], ["As", "4j", 0.5, 0, 0.257]], "relaxed_in": "r²SCAN", "starting_structure": "a calculated one from the Alexandria database"}, "values": {"sites": {"La": {"Vzz_1e21_V_per_m2": 4.98, "asymmetry": 0.38, "isotope": "139La", "quadrupole_coupling_size_MHz": 24.8, "highest_NQR_line_MHz": 5.24}, "Rh1": {"Vzz_1e21_V_per_m2": -3.42, "asymmetry": 0.52}, "Rh2": {"Vzz_1e21_V_per_m2": -1.63, "asymmetry": 0.02}, "As": {"Vzz_1e21_V_per_m2": 10.3, "asymmetry": 0.05, "Vzz_axis": "along a", "isotope": "75As", "quadrupole_coupling_size_MHz": 77.5, "highest_NQR_line_MHz": 38.8}}}, "ground_state": {"method": "r²SCAN", "program": "dft", "energy_above_hull_meV_per_atom": 11, "magnetic_order": "none"}, "notes_on_the_results": {"notes": ["By Löwdin's projections, As's p orbital along the axis of Vzz holds 1.10 electrons, and the two across it 1.18 each on average. These counts move charge from anions to cations, so they compare only between sites with like neighbours, and to about 0.03 electron. In our tests an imbalance of under 0.2 electron followed the gradient poorly.", "At La, Rh1 and Rh2, a coarser mesh of k-points may change the gradient by up to a quarter, or by 0.04 × 10²¹ V/m² where it is small."]}, "run_times": {"this_property": ["r²SCAN single point with electric field gradients, 2 runs (8 atoms): 18 s (1,536 k-points) and 32 s (3,600 k-points) on 16 vCPUs (AMD EPYC).", "r²SCAN single point (8 atoms, 675 k-points): 36 s on 4 vCPUs (AMD EPYC).", "Together these used 16 vCPU-minutes."]}}